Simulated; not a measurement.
{"defect": "a dangling bond on Si, backed by three N", "passivant": "Cl", "place": "5.1 Å into the amorphous Si₃N₄ from interface 2, the N face, (000-1), of Al₀.₂₅Ga₀.₇₅N under Si₃N₄", "stack": "Si₃N₄ on the polar faces of Al₀.₂₅Ga₀.₇₅N", "series": ["one dangling bond's passivants (at H166, a dangling bond on Si, backed by three N) in a stack of Si₃N₄ on the polar faces of Al₀.₂₅Ga₀.₇₅N, by the passivant", "Cl on the dangling bonds in a stack of Si₃N₄ on the polar faces of Al₀.₂₅Ga₀.₇₅N", "Cl, at the dangling bond that H166 leaves in a stack of Si₃N₄ on the polar faces of Al₀.₂₅Ga₀.₇₅N, and in stacks of the same bonding, by the channel's share of Al"], "model": "The clean cell has 292 atoms and is 11.5 × 11.5 Å in the plane. It repeats 12 Å of Al₀.₂₅Ga₀.₇₅N and 11 Å of amorphous Si₃N₄, with no vacuum. In the plane the Al₀.₂₅Ga₀.₇₅N has r²SCAN's lattice constant of GaN (a = 3.184 Å). About a quarter of each plane's cations are Al, at random, but its band edges are an ordered alloy's. The film is one small network of about 3.0 g/cm³, which stands in for the glass. 10% of its atoms are H, which its band edges and permittivity leave out. Interface 1 has ten Ga–N and three Al–N bonds to the film. Interface 2 has seven N–Si bonds to the film, with three threefold N atoms left unbonded to it. Both faces' bonding was chosen by counting electrons, to fill every bond and to offset the crystal's polarisation. In r²SCAN the highest filled level, which lies mostly on N in the film, is 0.5 eV over the channel's valence edge. The cell has one twofold N atom, five fourfold N atoms and one fivefold Si atom. The cell has the bonds of a model of Si₃N₄ on the polar faces of GaN. That is one of 48 networks that were annealed by switching bonds under a model of springs, with 21 H atoms on chosen sorts of site. The learned potential PET-MAD relaxed the lowest, and r²SCAN chose among eight for a low energy, a clean gap, a small field in the channel and a usual density. The cell was aged until 47 anneals and pushes with PET-MAD proposed nothing that r²SCAN put 0.01 eV lower. r²SCAN then relaxed its atoms and its period. A real interface has many local structures, and this is only one.", "method": "Plane-wave PAW DFT in our DFT code, with waves that fade out about a cutoff of 510 eV and end at 561, the one k-point (¼, ¼, ¼) and 0.01 eV of Gaussian smearing. The meta-GGA r²SCAN and the screened hybrid HSE06 each relaxed all the atoms, at a fixed lattice. The learned potential PET-MAD, which knows no charge, relaxed 12 starts of the bare defect and 40 with the passivant, and proposed their forms. Rough neutral single points, and then the relaxed states' orbitals, suggested which charges could be stable with the Fermi level between about 0.5 and 5.2 eV on HSE06's scale below. No charge past ±4 was tried, nor past ±2 in a cell that differs from the clean one only by an O atom or an added H. r²SCAN relaxed the likeliest forms, and any that were built by rule, with the charge +1, 0 or −1 when bare and 0 with the passivant. In each charge that the passivated one held, it also relaxed any new form among the lowest two that another learned potential found from those forms and 32 or more distortions. For the passivated defect that search had two rounds, whose starts and forms are counted together, repeats included. The second had more and other distortions, and handed up to twice as many forms to r²SCAN. HSE06 relaxed the lowest of them, and further starts. Each charge's lowest state was then solved again with a free spin and a search for lower electronic states. A charge counts only if it stays at the defect, and its periodic images are removed by this study's own solution of Komsa and Pasquarello's model for layered dielectrics. The single points are only of the charges that HSE06 holds. So small a cell can't show a shallow level. A layer's band edges are calculated apart, in the same functional on a k-mesh, and lined up by the potential at its inner atoms. They are the bulk material's, and lack a thin layer's confinement, though a monolayer's are those of the lone sheet. A crystal's have r²SCAN's shift from spin–orbit coupling, which nothing else has, and a glass's lie in the tails of its bands. No energy has vibrations or temperature.", "known_errors": "Against 10 measured activation energies of H₂'s reaction with dangling bonds and of the H's loss, with zero-point terms, HSE06 was 0.35 eV off on average (16% of their size). That missed our marks, but beat predicting no change between like cases. The others' mean misses were: HISS 0.36 eV (17%), r²SCAN 0.39 eV (18%). At the Si and Ge of a channel, its barriers counted from H₂ in the gas were on average 0.33 eV too low (21%), and its energies to free an H atom 0.48 eV too high (18%). Some of the measured barriers count from H₂ dissolved in the oxide, which could move that first error by 0.1 eV (6%) either way. Those are all in Si, SiGe, SiC or SiO₂, and no other material's, passivant's or step's energy was checked. r²SCAN's anharmonic X–H stretches were on average 2.6% from 12 measured ones, some of them on free surfaces. That failed our check, as it did no better between like cases than predicting no change. Against 10 measured levels of dangling bonds at Si and SiC under SiO₂, HSE06 was 0.58 eV off on average (28% of the gap). That failed our check, as it did no better between like cases than predicting no change. On Si its +1/0 levels were on average 0.31 eV too low (28%), and its 0/−1 levels 0.13 eV too high (12%). On SiC those of a C adatom over a second-layer C, which may not be the measured centre, were 2.01 eV too high (62%). On the hollow site, which was tried afterwards, its +1/0 level was 0.43 eV too low (13%), and its 0/−1 level 0.92 eV too high (28%). Against 46 measured levels of main-group defects in bulk crystals, placed in the middle of such stacks' channels, HSE06 gave a value for 43, and was 0.13 eV off on average (7% of the gap). That missed our marks, but beat predicting no change between like cases. Against 24 measured levels of transition metals placed likewise, HSE06 was 0.18 eV off on average (13% of the gap). That passed our check. Against 9 measured levels in insulators, which are less surely assigned, HSE06 gave a value for 7, and was 0.54 eV off on average (8% of the insulator's calculated gap), mostly too low. That missed our marks, but beat predicting no change between like cases. Against 36 measured valence offsets at insulators, HSE06 was 0.73 eV off on average (36% of their size), mostly too low. That missed our marks, but beat predicting no change between like cases. HSE06's isotropic hyperfine couplings were a median of 22% from 9 measured ones. That missed our marks, but beat predicting no change between like cases. This stack's HSE06 barrier for holes from Al₀.₂₅Ga₀.₇₅N into amorphous Si₃N₄, at its (0001) face, is 0.83 eV (19% of the latter layer's calculated gap) under one laboratory's measurement. This stack's HSE06 barrier for electrons from Al₀.₂₅Ga₀.₇₅N into amorphous Si₃N₄, at its (0001) face, is 0.70 eV (94%) over one laboratory's measurement. At the nitride's K centre (a dangling bond on Si with three N behind it), HSE06 had the neutral's spin on that Si, as measured, at 6 of 6 sites, and the measured negative U at 2 of 6 sites (with no value at 1). The mean of its two levels was 1.22 eV too low (27% of the gap). This is no independent check. A 4×4 k-mesh moved r²SCAN's formation energies of seven defects by up to 0.03 eV (about 1%) in a stack on Si that is 12 Å wide, and a Si vacancy's by 0.18 eV (about 5%) in one of 11 Å. The search for forms had one round unless the method says two, and it can miss a lower one, above all in a glass. After one round, a harder search put some charge over 0.1 eV lower in r²SCAN in 18 of 70 random defects, by 0.55 eV on average (19% of those formation energies) and up to 1.3. After two, a third round did so in 8 of 50 others, by 0.47 eV on average (23% of those formation energies) and up to 1.0. A state with fewer than two unpaired electrons had our DFT code's light search for lower electronic states, and its standard one lowered none of 180 such states. In 139 defects, VASP's r²SCAN levels on the same structures differed by 0.02 eV on average (0.8% of the first layer's HSE06 gap). In 73 cases drawn at random, a wider search from another seed found a passivated form over 0.1 eV lower in r²SCAN for 21, by up to 3.44 eV (74% of its binding energy). In 69 cases, VASP's r²SCAN binding energy on the same structures differed by 0.03 eV on average (0.5%).", "notes": ["The stack was built round an H atom at this site, so a larger passivant may have less room than one that was there as the insulator grew.", "In each charge the search preferred forms in which the passivant stays as a cap on that atom. One with other bonds can be lower.", "In HSE06 the valence band of amorphous Si₃N₄ reaches into the gap of Al₀.₂₅Ga₀.₇₅N, to 0.69 eV, so a level or a Fermi level under that lies in that band.", "Bare: A level within about 1 eV of an edge of amorphous Si₃N₄ may be that of a carrier which the glass traps by itself, beside the defect.", "With the passivant: No other charge was run, as no form had an orbital at the defect that could take one in that range. This cell can't show a shallow level."], "conventions": "Edges, levels and orbitals count from each functional's own valence edge of Al₀.₂₅Ga₀.₇₅N, where that layer comes nearest to the bare defect. A built-in field makes that edge vary with depth, which moves any energy that changes the charge. A binding energy is what it takes to remove the passivant, and a reaction energy is negative where passivation gives energy off. An energy at an edge or at mid-gap has the Fermi level there in Al₀.₂₅Ga₀.₇₅N, and each defect in its lowest held charge. Atoms keep their numbers in the clean stack, added ones follow those, and z runs across the layers. Each near atom is at its periodic image nearest the defect, so a bond may cross the cell's edge. An IAO charge is an atom's charge in our DFT code's intrinsic atomic orbitals.", "band_edges_eV": {"HSE06": {"Al₀.₂₅Ga₀.₇₅N": {"valence": 0.0, "conduction": 3.72}, "amorphous Si₃N₄": {"valence": 0.69, "conduction": 5.14}}, "HISS": {"Al₀.₂₅Ga₀.₇₅N": {"valence": 0.0, "conduction": 4.6}, "amorphous Si₃N₄": {"valence": 0.63, "conduction": 5.91}}, "TASK": {"Al₀.₂₅Ga₀.₇₅N": {"valence": 0.0, "conduction": 3.68}, "amorphous Si₃N₄": {"valence": 0.79, "conduction": 5.3}}, "r²SCAN": {"Al₀.₂₅Ga₀.₇₅N": {"valence": 0.0, "conduction": 2.9}, "amorphous Si₃N₄": {"valence": 0.75, "conduction": 4.31}}, "G₀W₀ from HSE06, in the bulk crystal, on HSE06's scale, with no like correction to the defect's levels": {"known_error": "G₀W₀'s edges aren't shown to be better than the hybrids'. It has no vertex terms or vibrations, its gap of Si is 1.41 eV, or 26% over the 1.12 measured at room temperature, and a start from r²SCAN made seven crystals' gaps 6 to 15% narrower.", "Al₀.₂₅Ga₀.₇₅N": {"valence": -0.83, "conduction": 3.66}}}, "binding_energy_eV": {"against a free Cl atom": {"with both in charge 0": {"HSE06": 3.6, "HISS": 3.75, "r²SCAN": 3.73}, "at the valence edge": {"HSE06": 1.76, "HISS": 1.55, "r²SCAN": 2.51}, "at mid-gap": {"HSE06": 3.6, "HISS": 3.75, "r²SCAN": 3.73}, "at the conduction edge": {"HSE06": 3.05, "HISS": 2.91, "r²SCAN": 3.48}}}, "reaction_energy_at_mid-gap_eV": {"exchanging atoms with Cl₂ molecules": {"HSE06": -2.29, "HISS": -2.55, "r²SCAN": -2.43}, "from HCl, giving off 1/2 H₂": {"HSE06": -1.31, "HISS": -1.53, "r²SCAN": -1.46}}, "effect on the gap of Al₀.₂₅Ga₀.₇₅N": {"bare, it has a deep level in the gap; with the passivant, it is neutral across the gap": ["HSE06", "HISS", "r²SCAN"]}, "lowest_held_charges_as_the_Fermi_level_rises_through_that_gap": {"bare": {"HSE06": ["+1", "0", "−1"], "HISS": ["+1", "0", "−1"], "TASK": ["+1", "0", "−1"], "r²SCAN": ["+1", "0", "−1"]}, "passivated": {"HSE06": ["0"], "HISS": ["0"], "r²SCAN": ["0"]}}, "charge_transition_levels_eV": {"bare": {"+1/0": {"HSE06": 1.84, "HISS": 2.2, "TASK": 1.45, "r²SCAN": 1.22}, "0/−1": {"HSE06": 3.17, "HISS": 3.76, "TASK": 3.02, "r²SCAN": 2.65}}, "passivated": "No deep level was found."}, "agreement_of_the_functionals": {"spread_of_the_binding_energy_at_mid-gap": "0.15 eV, or 4% of HSE06's binding energy", "all_give_the_reaction_with_the_elements_one_sign": true, "all_give_one_effect_on_the_gap": true}, "bare_at_mid-gap_in_HSE06": [{"charge": "0", "net_spin_moment_mu_B": 1, "atoms": [{"atom": "Si165", "bonds_angstrom": {"N287": 1.697, "N257": 1.716, "N252": 1.753}, "bond_angles_degrees": [98.0, 104.1, 116.1], "iao_charge": 1.09, "iao_charge_in_the_clean_stack": 1.24}], "largest_move_of_a_host_atom_angstrom": {"within 5 Å": 0.03, "beyond": 0.01}, "hirshfeld_spins": {"Si165": 0.57}, "hyperfine_couplings_MHz": [{"atom": "Si165", "isotope": "Si-29", "isotropic": -834.8, "principal_values": [-960.0, -772.9, -771.6]}, {"atom": "N252", "isotope": "N-14", "isotropic": 27.4, "principal_values": [23.9, 24.1, 34.4]}, {"atom": "N287", "isotope": "N-14", "isotropic": 18.1, "principal_values": [15.3, 15.7, 23.3]}, {"atom": "N257", "isotope": "N-14", "isotropic": 12.1, "principal_values": [8.6, 8.9, 18.7]}], "localised_orbitals": [{"eV": 1.22, "spin": "up", "filling": 1.0, "share_on_the_near_atoms": 0.83, "largest_shares": {"Si165": 0.46, "N257": 0.09, "N252": 0.08}}, {"eV": 3.98, "spin": "down", "filling": 0.0, "share_on_the_near_atoms": 0.84, "largest_shares": {"Si165": 0.48}}], "included_correction_for_periodic_images_eV": 0.0}], "passivated_in_HSE06": [{"charge": "0", "net_spin_moment_mu_B": 0, "atoms": [{"atom": "Cl293", "bonds_angstrom": {"Si165": 1.99}, "iao_charge": -0.21}, {"atom": "Si165", "bonds_angstrom": {"N287": 1.671, "N257": 1.69, "N252": 1.723, "Cl293": 1.99}, "bond_angles_degrees": [103.1, 105.6, 105.7, 106.7, 116.2, 118.2], "iao_charge": 1.35, "iao_charge_in_the_clean_stack": 1.24}], "new_bonds_angstrom": {"Si165–Cl293": 1.99}, "largest_move_of_a_host_atom_angstrom": {"within 5 Å": 0.21, "beyond": 0.07}, "included_correction_for_periodic_images_eV": 0.0, "near_atoms_angstrom": {"Si165": [0.66, 0.16, 0.73], "Cl293": [-0.66, -0.16, -0.73], "N287": [2.07, 0.64, -0.03], "N257": [1.07, -1.36, 1.35], "N252": [0.1, 1.08, 2.07], "H170": [1.58, -0.72, -1.81], "Si189": [-0.28, -1.74, 2.33], "Si212": [-0.9, 2.34, 1.53], "N273": [-1.97, -0.88, 2.04], "N247": [-0.33, 2.99, -0.02], "Si225": [2.39, 1.79, -1.26], "Si202": [-0.39, 2.81, -1.74], "Si210": [2.74, -1.91, 0.95], "N284": [-1.76, 1.92, -2.3], "N239": [-3.41, 0.93, -0.07], "Si233": [3.23, 0.75, 1.24], "N236": [-2.81, -0.95, -2.11], "N260": [2.51, 1.99, 2.18], "Si230": [1.3, 1.59, 3.31]}}], "run_times": ["r²SCAN relaxation in our DFT code, 5 runs (291 to 292 atoms): 58 to 180 s each on 16 vCPUs (AMD EPYC).", "search of the defect's forms with the learned potential PET-MAD, 3 runs (291 to 292 atoms): 424 to 855 s each on 16 vCPUs (AMD EPYC).", "r²SCAN single point with a search for lower states in our DFT code, 4 runs (291 to 292 atoms): 119 to 241 s each on 16 vCPUs (AMD EPYC).", "r²SCAN rough single points on the proposed forms in our DFT code, 3 runs (291 to 292 atoms): 45 to 126 s each on 16 vCPUs (AMD EPYC, AMD EPYC 9755).", "HSE06 relaxation in our DFT code (292 atoms): 342 s on 16 vCPUs (AMD EPYC).", "HSE06 single point with a search for lower states in our DFT code, 4 runs (291 to 292 atoms): 37 to 47 s each on one H200.", "HSE06 relaxation in our DFT code, 3 runs (291 atoms): 20 to 26 s each on one H200.", "HISS single point with a search for lower states in our DFT code, 4 runs (291 to 292 atoms): 54 to 76 s each on one H200.", "TASK single point with a search for lower states in our DFT code, 4 runs (291 to 292 atoms): 134 to 199 s each on 16 vCPUs (AMD EPYC).", "r²SCAN relaxation in our DFT code, 2 runs (292 atoms): 14 to 15 s each on one H100.", "relaxations with a learned potential, and not DFT, 2 runs (292 atoms): 9 to 19 s each on one shared H100.", "r²SCAN single point with a search for lower states in our DFT code (292 atoms): 14 s on one H100.", "HSE06 relaxation in our DFT code (292 atoms): 27 s on one H100.", "HSE06 single point with a search for lower states in our DFT code (292 atoms): 38 s on one H100.", "HISS single point with a search for lower states in our DFT code (292 atoms): 53 s on one H100."]}